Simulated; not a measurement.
{"material": "HfO2 with V on 3.12% of the cation sites and N on 1.56% of the anion sites, stress-free", "series": ["Fluorite oxides with 1 V on cation sites and 1 N on anion sites, in a cell of 32 formula units, stress-free: the host changes", "HfO2 with 1 X on cation sites and 1 N on anion sites, in a cell of 32 formula units, stress-free: the element X changes", "HfO2 with n V on cation sites and n N on anion sites, in a cell of 32 formula units, stress-free: the number n changes"], "method": "Plane-wave PAW DFT in our DFT code, with static nuclei, in a neutral periodic cell of 32 formula units, Hf31VO63N. Structures were searched with the learned potential PET-MAD, which also proposed the steps, and relaxed on r²SCAN+rVV10's forces at the k-point (¼, ¼, ¼). Values in r²SCAN, PBEsol and LDA are each relaxed again in that functional, on its own lattice, and HSE06's are single points on the r²SCAN+rVV10 structures. Energies, gaps and charges are taken on four k-points that include Γ, after a search for lower electronic states, which also tries spin in the main method, and in the others if the gap is narrow. A gap is between the last filled and the first empty level there, a defect's included. The smooth cutoff is centred at 570 eV, or 510 eV in HSE06. The cell's edges are free and its angles held. The polar phase's long axis is a, its polar and spacer layers alternate along b, and its polar axis is c. Space groups are those of the pure oxides. The starting state was tested for a plateau by relaxing its atoms further, towards 0.001 eV/Å, and then its cell if they moved, and any fall of over 0.5 meV per formula unit was kept. The reversed states and any minimum on a route weren't tested so. The cations are in one fixed quasi-random arrangement. Coordinations are Hoppe's effective ones, with their weighted bond lengths. The dopants' and vacancies' sites aren't searched again in the reversed state, so it can differ in energy. Uniform reversal is a climbing elastic band on which the rows of anions along c are held in step, as is the ions' net shift along a and b. The atoms are otherwise free. A barrier is its top over the starting state. That top wasn't tested for a second unstable direction, so a lower way may lie beside it. The polarisation is half the charge that a reversal moves along c, by Berry phases. Those phases, and the images' and the reversed state's energies, are at (¼, ¼, ¼). The steepest slope is the field along c at which the band's own path would run downhill throughout. Nothing is relaxed in a field, so it only estimates the intrinsic coercive field. Real films switch by nuclei and moving walls, at lower fields. The free path holds no atoms, and its barrier depends on the cell's size. It was searched with PET-MAD, on which its way between the saddles rests. The other methods have only the saddle that is highest in the main one.", "known_errors": ["The checks against measurements give mean differences, for r²SCAN+rVV10 unless another method is named. Our marks were set beforehand. A value's is in brackets, and changes between compositions or stresses have to be within 50% of their size, with 80% going the right way.", "The polarisation by the tetragonal route, against spontaneous ones inferred from Y-doped HfO2 films: 12% off on 3 values (mark 20%). This met our marks.", "That polarisation, against √3 times the remanent one of (111) HfO2 films with Ce, Y or Zr: 2.1 times as large on 5 values (mark 20%); the changes are 46% off; 2 of 2 go the right way. This missed our marks. A remanent value counts only the part of a film that is polar and switches.", "The steepest slope of a uniform reversal's energy against its polarisation, on the route where it's least, against the coercive fields along c of (111) HfO2 films with Ce, Y or Zr: 7.7 times as large on 5 values (mark 50%). This missed our marks. Films switch by nuclei and moving walls.", "Barriers have no measured values. Other dopants weren't checked, nor the effects of vacancies or strain.", "VASP's r²SCAN+rVV10 differs by 4% on 22 barriers (of 74 meV per formula unit on average).", "In undoped crystals, on 24 barriers (of 106 meV per formula unit on average), the differences from the RPA are 5% for r²SCAN+rVV10, 7% for r²SCAN, 5% for PBEsol, 9% for LDA and 12% for HSE06.", "The free path is searched twice, the second time harder, and the lower sound one is kept. ", "Our DFT code warns that the Berry phases' mesh is coarse, but 2×2×4 k-points changed 15 polarisations by 0.3% at most.", "Another quasi-random arrangement of the dopants changed 48 uniform barriers by 11% on average, and 37 meV per formula unit at most."], "starting_state": {"r²SCAN+rVV10": {"a_b_c_A": [5.236, 5.008, 5.039], "volume_per_cation_site_A3": 33.04, "by_element": {"V": {"coordination": 3.8, "bond_A": 1.839, "bader_charge_e": 2.19}, "Hf": {"coordination": 6.7, "bond_A": 2.129, "bader_charge_e": 2.73}, "O": {"coordination": 3.4, "bond_A": 2.125, "bader_charge_e": -1.36}, "N": {"coordination": 1.0, "bond_A": 1.644, "bader_charge_e": -1.18}}, "mean_anion_shifts_from_fluorite_A": {"tetragonal_along_a": 0.362, "polar_along_c": 0.279, "antipolar_along_c": 0.283}}, "gap_eV": {"r²SCAN+rVV10": 2.37, "HSE06": 3.74}}, "uniform_reversal": {"by the tetragonal structure": {"motion": "The threefold oxygens go back through their fluorite sites, and the same layers end polar.", "barrier_meV_per_formula_unit": {"r²SCAN+rVV10": 80.9, "r²SCAN": 75.6, "PBEsol": 76.2, "LDA": 82.9, "HSE06": 73.4}, "polarisation_uC_per_cm2": {"r²SCAN+rVV10": 51.8, "r²SCAN": 49.5, "PBEsol": 52.3, "LDA": 55.5}, "steepest_slope_as_a_field_there_and_back_MV_per_cm": {"r²SCAN+rVV10": [20.6, 21.2], "r²SCAN": [19.1, 19.7], "PBEsol": [19.6, 20.4], "LDA": [21.9, 22.7]}, "reversed_state's_energy_meV_per_formula_unit": {"r²SCAN+rVV10": 2.9, "r²SCAN": 2.7, "PBEsol": 1.7, "LDA": 3.4}, "r²SCAN+rVV10": {"tetragonal_minimum": "a distorted one, in which only 35% of the Hf and Zr that could have eight bonds keep them", "anions'_mean_travel_against_the_cations_A": 0.55, "effective_charge_of_an_anion_over_that_travel_e": -1.94, "images": {"charge_switched_uC_per_cm2": [0.0, 7.4, 14.8, 22.6, 30.6, 42.3, 51.7, 62.4, 75.5, 82.3, 89.6, 96.9, 103.6], "energy_meV_per_formula_unit": [0.0, 44.2, 69.3, 77.5, 68.2, 59.3, 68.6, 80.9, 73.2, 47.7, 16.8, 2.9], "largest_force_left_eV_per_A": 0.06}}, "top": {"r²SCAN+rVV10": {"a_b_c_A": [5.229, 5.051, 5.056], "volume_per_cation_site_A3": 33.38, "by_element": {"V": {"coordination": 3.8, "bond_A": 1.779, "bader_charge_e": 2.22}, "Hf": {"coordination": 6.2, "bond_A": 2.115, "bader_charge_e": 2.73}, "O": {"coordination": 3.1, "bond_A": 2.105, "bader_charge_e": -1.36}, "N": {"coordination": 1.2, "bond_A": 1.729, "bader_charge_e": -1.35}}, "mean_anion_shifts_from_fluorite_A": {"tetragonal_along_a": 0.33, "polar_along_c": -0.112, "antipolar_along_c": -0.091}}, "gap_eV": {"r²SCAN+rVV10": 2.58, "HSE06": 3.71}}}, "with the layers changing roles": {"motion": "The spacer layers turn polar as the polar ones turn into spacers. Halfway is the Pbcn structure, or the tetragonal one where the antipolar shift vanishes.", "barrier_meV_per_formula_unit": {"r²SCAN+rVV10": 78.3, "r²SCAN": 53.2, "PBEsol": 76.4, "HSE06": 38.4}, "HSE06_along_the_band": {"about": "The r²SCAN+rVV10 top is image 9, where the start is 0. HSE06 was run on each inner image whose r²SCAN+rVV10 energy over the start is positive and exceeds 80% of HSE06's at that top, and its highest counts as its top. Its own path wasn't relaxed.", "energy_by_image_meV_per_formula_unit": {"2": 24.0, "3": 35.9, "4": 32.2, "5": 6.3, "6": -12.8, "7": 3.3, "8": 25.2, "9": 38.4, "10": 37.8}}, "polarisation_uC_per_cm2": {"r²SCAN+rVV10": 51.4, "r²SCAN": 48.9, "PBEsol": 52.0, "LDA": 55.8}, "steepest_slope_as_a_field_there_and_back_MV_per_cm": {"r²SCAN+rVV10": [15.0, 13.7], "r²SCAN": [16.4, 16.7], "PBEsol": [14.4, 13.6], "LDA": [19.9, 18.5]}, "reversed_state's_energy_meV_per_formula_unit": {"r²SCAN+rVV10": 10.6, "r²SCAN": 9.9, "PBEsol": 8.8, "LDA": 10.1}, "antipolar_shift_near_halfway_A": {"r²SCAN+rVV10": 0.4, "r²SCAN": 0.4, "PBEsol": 0.4, "LDA": 0.39}, "r²SCAN+rVV10": {"anions'_mean_travel_against_the_cations_A": 0.546, "effective_charge_of_an_anion_over_that_travel_e": -1.94, "images": {"charge_switched_uC_per_cm2": [0.0, 9.5, 20.3, 29.7, 36.6, 45.9, 51.0, 55.9, 61.5, 67.1, 79.9, 92.5, 102.8], "energy_meV_per_formula_unit": [0.0, 12.8, 44.6, 68.3, 74.5, 62.9, 53.1, 61.4, 73.9, 78.4, 60.4, 25.3, 10.6], "largest_force_left_eV_per_A": 0.04}}, "top": {"r²SCAN+rVV10": {"a_b_c_A": [5.5, 4.984, 5.103], "volume_per_cation_site_A3": 34.97, "by_element": {"V": {"coordination": 4.2, "bond_A": 1.833, "bader_charge_e": 2.25}, "Hf": {"coordination": 5.8, "bond_A": 2.085, "bader_charge_e": 2.73}, "O": {"coordination": 2.9, "bond_A": 2.08, "bader_charge_e": -1.36}, "N": {"coordination": 1.0, "bond_A": 1.68, "bader_charge_e": -1.29}}, "mean_anion_shifts_from_fluorite_A": {"tetragonal_along_a": 0.484, "polar_along_c": -0.087, "antipolar_along_c": 0.311}}, "gap_eV": {"r²SCAN+rVV10": 2.78, "HSE06": 4.06}}}, "across the cation planes": {"motion": "The threefold oxygens go on through a plane of cations, by the Pbcm structure. That moves charge the opposite way to the other two routes.", "barrier_meV_per_formula_unit": {"r²SCAN+rVV10": 159.6, "r²SCAN": 174.5, "PBEsol": 161.6, "LDA": 156.6, "HSE06": 192.0}, "polarisation_uC_per_cm2": {"r²SCAN+rVV10": 69.7, "r²SCAN": 71.5, "PBEsol": 69.4, "LDA": 67.7}, "steepest_slope_as_a_field_there_and_back_MV_per_cm": {"r²SCAN+rVV10": [16.6, 16.6], "r²SCAN": [17.2, 17.2], "PBEsol": [17.0, 17.0], "LDA": [17.8, 17.8]}, "reversed_state's_energy_meV_per_formula_unit": {"r²SCAN+rVV10": 0.1, "r²SCAN": 0.1, "PBEsol": 0.1, "LDA": 0.1}, "r²SCAN+rVV10": {"anions'_mean_travel_against_the_cations_A": 0.701, "effective_charge_of_an_anion_over_that_travel_e": -2.05, "images": {"charge_switched_uC_per_cm2": [0.0, 8.7, 19.8, 33.8, 50.9, 69.7, 88.2, 105.3, 119.5, 130.7, 139.4], "energy_meV_per_formula_unit": [0.0, 10.2, 42.8, 90.4, 138.2, 159.5, 138.8, 91.4, 43.5, 10.4, 0.1], "largest_force_left_eV_per_A": 0.06}}, "top": {"r²SCAN+rVV10": {"a_b_c_A": [5.253, 4.959, 4.94], "volume_per_cation_site_A3": 32.17, "by_element": {"V": {"coordination": 3.7, "bond_A": 1.832, "bader_charge_e": 2.17}, "Hf": {"coordination": 6.2, "bond_A": 2.113, "bader_charge_e": 2.72}, "O": {"coordination": 3.1, "bond_A": 2.097, "bader_charge_e": -1.35}, "N": {"coordination": 1.0, "bond_A": 1.633, "bader_charge_e": -1.16}}, "mean_anion_shifts_from_fluorite_A": {"tetragonal_along_a": 0.367, "polar_along_c": 0.617, "antipolar_along_c": 0.617}}, "gap_eV": {"r²SCAN+rVV10": 2.52, "HSE06": 3.81}}}}, "easiest_uniform_route": {"r²SCAN+rVV10": "with the layers changing roles", "r²SCAN": "with the layers changing roles", "PBEsol": "by the tetragonal structure or with the layers changing roles (within 2 meV)", "LDA": "by the tetragonal structure", "HSE06": "with the layers changing roles"}, "lowest_free_path_found": {"search": "PET-MAD relaxed 14 paths, towards 3 reversed states. The one that was kept, by its r²SCAN+rVV10 top, began as the route across the cation planes, taken by single rows of oxygen. It has 6 high summits in PET-MAD, of which r²SCAN+rVV10 refined 1.", "barrier_meV_per_formula_unit": {"r²SCAN+rVV10": 60.2, "PBEsol": 58.7, "LDA": 57.1}, "PET-MAD": {"deepest_well_on_the_way_under_both_polar_states_meV_per_formula_unit": 8}, "r²SCAN+rVV10": {"barrier_eV_per_cell": 1.93, "barrier_over_the_lowest_uniform_one": 0.77, "rows_of_oxygen_at_the_top": {"under a fifth of the way": 0, "on their way": 3, "over four fifths of the way": 5}}, "top": {"r²SCAN+rVV10": {"a_b_c_A": [5.22, 4.982, 5.029], "volume_per_cation_site_A3": 32.7, "by_element": {"V": {"coordination": 3.6, "bond_A": 1.843, "bader_charge_e": 2.18}, "Hf": {"coordination": 6.7, "bond_A": 2.129, "bader_charge_e": 2.73}, "O": {"coordination": 3.4, "bond_A": 2.123, "bader_charge_e": -1.36}, "N": {"coordination": 1.0, "bond_A": 1.637, "bader_charge_e": -1.17}}, "mean_anion_shifts_from_fluorite_A": {"tetragonal_along_a": 0.315, "polar_along_c": 0.814, "antipolar_along_c": 0.812}}, "gap_eV": {"r²SCAN+rVV10": 2.52, "HSE06": 3.84}}}, "changes": {"from": "HfO2, stress-free", "the barrier to uniform reversal by the tetragonal structure, in meV per formula unit": {"r²SCAN+rVV10": -4.7, "r²SCAN": -9.0, "PBEsol": -3.6, "LDA": 4.0, "HSE06": -6.8, "methods_agree_on_the_sign": "no"}, "the barrier to uniform reversal with the layers changing roles, in meV per formula unit": {"r²SCAN": -12.3, "HSE06": -13.6, "methods_agree_on_the_sign": "yes"}, "the barrier to uniform reversal across the cation planes, in meV per formula unit": {"r²SCAN+rVV10": -8.1, "r²SCAN": -7.5, "PBEsol": -8.9, "LDA": -9.6, "HSE06": -8.1, "methods_agree_on_the_sign": "yes"}, "the barrier on the lowest free path found, in meV per formula unit": {"r²SCAN+rVV10": -0.7, "r²SCAN": 0.7, "PBEsol": -1.3, "LDA": -2.6, "methods_agree_on_the_sign": "too close to tell"}, "the polarisation that reverses by the tetragonal structure, in μC/cm²": {"r²SCAN+rVV10": -2.1, "r²SCAN": -2.7, "PBEsol": -2.1, "LDA": -1.4, "methods_agree_on_the_sign": "yes"}, "the polarisation that reverses across the cation planes, in μC/cm²": {"r²SCAN+rVV10": 1.5, "r²SCAN": 2.2, "PBEsol": 1.7, "LDA": 0.3, "methods_agree_on_the_sign": "too close to tell"}}, "r²SCAN+rVV10_structure_at_the_top_with_the_layers_changing_roles": {"cell_A": [[11.0, 0.0, 0.0], [0.0, 9.968, 0.0], [0.0, 0.0, 10.206]], "fractional_positions": {"V": "0.0216 0.9943 0.0124", "Hf": "0.0257 0.9967 0.5277; 0.9759 0.2452 0.2656; 0.9794 0.2556 0.7779; 0.0236 0.4999 0.0249; 0.0223 0.4971 0.5236; 0.9750 0.7588 0.2755; 0.9798 0.7577 0.7787; 0.2194 0.0020 0.2682; 0.2298 0.9974 0.7783; 0.2724 0.2562 0.0250; 0.2743 0.2535 0.5245; 0.2239 0.5000 0.2759; 0.2265 0.4963 0.7727; 0.2750 0.7515 0.0212; 0.2703 0.7577 0.5256; 0.5238 0.0000 0.0216; 0.5215 0.9959 0.5272; 0.4743 0.2527 0.2743; 0.4770 0.2584 0.7744; 0.5238 0.4971 0.0263; 0.5260 0.4984 0.5239; 0.4723 0.7535 0.2769; 0.4781 0.7523 0.7729; 0.7193 0.9958 0.2770; 0.7262 0.0012 0.7727; 0.7715 0.2509 0.0201; 0.7797 0.2531 0.5229; 0.7288 0.4965 0.2749; 0.7298 0.4985 0.7755; 0.7714 0.7531 0.0275; 0.7765 0.7557 0.5276", "O": "0.1755 0.1144 0.1113; 0.0728 0.1079 0.3648; 0.1781 0.1052 0.6134; 0.0712 0.1009 0.8639; 0.0882 0.3764 0.1701; 0.1643 0.3790 0.4228; 0.0917 0.3739 0.6687; 0.1551 0.3717 0.9167; 0.1733 0.6115 0.1120; 0.0711 0.6064 0.3596; 0.1778 0.6049 0.6096; 0.0767 0.6091 0.8624; 0.0695 0.8944 0.1615; 0.1537 0.8697 0.4110; 0.0984 0.8696 0.6680; 0.1599 0.8787 0.9248; 0.4254 0.1452 0.1085; 0.3208 0.1445 0.3590; 0.4279 0.1469 0.6112; 0.3242 0.1476 0.8604; 0.3391 0.3784 0.1713; 0.4139 0.3736 0.4225; 0.3419 0.3777 0.6694; 0.4077 0.3812 0.9190; 0.4255 0.6448 0.1098; 0.3225 0.6444 0.3634; 0.4277 0.6469 0.6085; 0.3250 0.6453 0.8565; 0.3291 0.8709 0.1728; 0.4073 0.8768 0.4216; 0.3443 0.8801 0.6691; 0.4097 0.8776 0.9186; 0.6766 0.1053 0.1102; 0.5701 0.1055 0.3624; 0.6782 0.1061 0.6067; 0.5748 0.1097 0.8592; 0.5896 0.3736 0.1710; 0.6652 0.3765 0.4220; 0.5928 0.3772 0.6710; 0.6582 0.3743 0.9192; 0.6765 0.6044 0.1107; 0.5737 0.6046 0.3575; 0.6783 0.6080 0.6126; 0.5767 0.6083 0.8627; 0.5799 0.8779 0.1703; 0.6566 0.8709 0.4222; 0.5936 0.8746 0.6712; 0.6630 0.8783 0.9211; 0.9323 0.1292 0.0954; 0.8236 0.1420 0.3559; 0.9298 0.1459 0.6116; 0.8210 0.1532 0.8518; 0.8381 0.3663 0.1703; 0.9166 0.3689 0.4169; 0.8450 0.3805 0.6679; 0.9071 0.3805 0.9205; 0.9245 0.6436 0.1119; 0.8260 0.6412 0.3664; 0.9304 0.6484 0.6141; 0.8269 0.6509 0.8600; 0.8230 0.8597 0.1860; 0.9092 0.8773 0.4248; 0.8460 0.8802 0.6753", "N": "0.9206 0.8940 0.9389"}}, "run_times": ["tighter r²SCAN+rVV10 relaxations of the phases in our DFT code, 5 runs (96 atoms): 91 to 230 s each on 8 vCPUs (Intel Xeon).", "one route's r²SCAN+rVV10 relaxations and elastic bands in our DFT code, with starts and steps from PET-MAD, 4 runs (96 atoms): 714 to 2,301 s each on 8 vCPUs (Intel Xeon).", "a search for paths with PET-MAD, and its r²SCAN+rVV10 saddles in our DFT code, 2 runs (96 atoms): 957 to 2,368 s each on 16 vCPUs (Intel Xeon).", "r²SCAN+rVV10 single points in our DFT code, with a search for lower electronic states and Bader charges (96 atoms): 8,554 s on 8 vCPUs (Intel Xeon).", "the phases, bands and saddle relaxed again in r²SCAN, in our DFT code, with steps from PET-MAD (96 atoms): 5,431 s on 8 vCPUs (Intel Xeon).", "tighter r²SCAN relaxations of the phases in our DFT code (96 atoms): 891 s on 8 vCPUs (Intel Xeon).", "r²SCAN single points in our DFT code, with a search for lower electronic states (96 atoms): 1,669 s on 8 vCPUs (Intel Xeon).", "the phases, bands and saddle relaxed again in PBEsol, in our DFT code, with steps from PET-MAD (96 atoms): 1,761 s on 8 vCPUs (Intel Xeon).", "tighter PBEsol relaxations of the phases in our DFT code (96 atoms): 469 s on 8 vCPUs (AMD EPYC).", "PBEsol single points in our DFT code, with a search for lower electronic states (96 atoms): 379 s on 8 vCPUs (Intel Xeon).", "the phases, bands and saddle relaxed again in LDA, in our DFT code, with steps from PET-MAD (96 atoms): 5,089 s on 8 vCPUs (Intel Xeon).", "tighter LDA relaxations of the phases in our DFT code (96 atoms): 436 s on 8 vCPUs (AMD EPYC).", "LDA single points in our DFT code, with a search for lower electronic states (96 atoms): 359 s on 8 vCPUs (Intel Xeon).", "HSE06 single points in our DFT code, with a search for lower electronic states (96 atoms): 3,940 s on 16 vCPUs (AMD EPYC).", "r²SCAN+rVV10 single points in our DFT code, with a search for lower electronic states and Berry phases (96 atoms): 8,704 s on 8 vCPUs (Intel Xeon).", "r²SCAN single points in our DFT code, with a search for lower electronic states and Berry phases (96 atoms): 3,259 s on 8 vCPUs (Intel Xeon).", "PBEsol single points in our DFT code, with a search for lower electronic states and Berry phases (96 atoms): 1,091 s on 8 vCPUs (AMD EPYC).", "LDA single points in our DFT code, with a search for lower electronic states and Berry phases (96 atoms): 748 s on 8 vCPUs (Intel Xeon).", "HSE06 single points in our DFT code, with a search for lower electronic states (96 atoms): 95 s on one H100."]}